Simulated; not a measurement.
{"material": "Ti(0001) on C-ended Ti₃AlC(001) (antiperovskite structure)", "family": "metal films on conducting carbides and nitrides", "design": {"metal": "Ti(0001)", "substrate": "Ti3AlC(001):C"}, "interface": "Ti(0001) on C-ended Ti₃AlC(001) (antiperovskite structure)", "metal_structure": "hcp", "model": "A clean film on a clean face, at 0 K. It is strained to a common cell with at least six of its atoms to a layer, and never to a smaller one or a multiple of that, even where the two lattices match, so it usually meets the face at many different sites. The work of adhesion is the work to part them, or twice the metal's surface energy if that is less. The contact angle follows from it by the Young–Dupré equation.", "method": "r²SCAN+rVV10 with PAW at 450 eV, in the DFT code. The learned potential PET-MAD searched for the face's reconstruction and the film's placing, and DFT relaxed the lowest that it found, with the ceramic's lower half held and the film's outer layers rigid. There is no dipole correction. Each material's crystal and surface energy, and an insulator's band edges, were calculated once beforehand, and aren't among this design's timed runs.", "check_against_measurements": {"summary": "The work of adhesion was compared with published wetting, mostly read at second hand (Samsonov 1980, Xiao 1996, Nicholas 1998, Frage 2002, and others). Nearly all is of liquid drops, whose works were divided by 0.78, the median ratio of the liquids' measured tensions to the calculated surface energies. Only six pairs on these crystals were scored, too few for a verdict. Changes between Ag, Cu, Co and Ni on TiN were 0.89 J/m² off, against 1.68 for predicting none. The one change of substrate was 2.7 J/m² off, against a single doubtful angle for Co on ZrN, so the least change is supported only for a change of metal. On TiN and TiC, Ag, Cu, Co and Sn came out 0.5 to 1.2 J/m² too high. Pairs that reacted in the laboratory or were disputed were left out, though some are allowed here, such as Co on TiC. The angle was not scored, and the height is unchecked. Those six are all on the rock salt structure. Two that were found later, Cu on Mo₂C and Ag on Ti₂SnC, were missed by 0.1 and 0.2 J/m². The second was calculated to wet fully, so its value is just twice silver's surface energy. The other structures are unchecked, as are films of Sb, Bi and compounds.", "properties": {"work of adhesion": {"bar": "missed, with an error in a change of 1.30 J/m² where at most 0.45 was allowed, on 4 independent changes where 8 were needed", "least_change_taken_as_resolved": "1.5 J/m²"}}}, "warnings": ["This face's ending names its highest atoms, or an ionic crystal's highest cation, which needn't make up its whole outer plane."], "work_of_adhesion_J_per_m2": 4.0, "work_to_part_J_per_m2": 4.0, "work_to_part_before_sides_relax_J_per_m2": 4.62, "work_to_part_by_PET_MAD_J_per_m2": 3.75, "given_back_as_sides_relax_J_per_m2": {"film": 0.33, "ceramic": 0.29}, "contact_angle_degrees": 48, "metal_surface_energy_J_per_m2": 2.4, "ceramic_surface_energy_mean_of_both_faces_J_per_m2": 2.25, "first_layer_above_highest_ceramic_atom_angstrom": 1.78, "first_layer_to_nearest_ceramic_atom": {"Ti–Ti": {"least_angstrom": 2.61, "mean_angstrom": 2.75, "film_atoms": 16, "film_atoms_near_the_least": 16, "near_means_within_angstrom": 0.35}, "Ti–Al": {"least_angstrom": 4.41, "mean_angstrom": 4.71, "film_atoms": 16, "film_atoms_near_the_least": 7, "near_means_within_angstrom": 0.35}, "Ti–C": {"least_angstrom": 2.1, "mean_angstrom": 2.65, "film_atoms": 16, "film_atoms_near_the_least": 7, "near_means_within_angstrom": 0.35}}, "in_the_top_angstrom_of_a_cell_of_the_bare_face": "1 C and 2 Ti", "area_angstrom2": 121.2, "film_principal_strains": [0.0151, 0.0047], "angle_as_laid_between_film_shortest_in_plane_bond_and_face_shortest_repeat_degrees": 15.3, "k_mesh": [4, 2, 1], "crystals": ["Ti₃AlC is indexed in Pm-3m, with a = 4.160 Å, as DFT relaxed it. It started from the Materials Project's entry mp-3271, which PET-MAD relaxed first."], "structure_relaxed_by_PET_MAD": {"cell_angstrom": [[4.16, 4.16, 0.0], [-16.642, 12.481, 0.0], [0.0, 0.0, 26.503]], "elements": ["Ti", "Ti", "Ti", "Ti", "Ti", "Ti", "Ti", "Al", "Al", "Al", "Al", "Al", "Al", "Al", "Ti", "Ti", "Ti", "Ti", "Ti", "Ti", "Ti", "Ti", "Ti", "Ti", "Ti", "Ti", "Ti", "Ti", "C", "C", "C", "C", "C", "C", "C", "Ti", "Ti", "Ti", "Ti", "Ti", "Ti", "Ti", "Al", "Al", "Al", "Al", "Al", "Al", "Al", "Ti", "Ti", "Ti", "Ti", "Ti", "Ti", "Ti", "Ti", "Ti", "Ti", "Ti", "Ti", "Ti", "Ti", "C", "C", "C", "C", "C", "C", "C", "Ti", "Ti", "Ti", "Ti", "Ti", "Ti", "Ti", "Ti", "Ti", "Ti", "Ti", "Ti", "Ti", "Ti", "Ti", "Ti", "Ti", "Ti", "Ti", "Ti", "Ti", "Ti", "Ti", "Ti", "Ti", "Ti", "Ti", "Ti", "Ti", "Ti", "Ti", "Ti", "Ti", "Ti", "Ti", "Ti", "Ti", "Ti", "Ti", "Ti", "Ti", "Ti", "Ti", "Ti", "Ti", "Ti", "Ti", "Ti", "Ti", "Ti", "Ti", "Ti", "Ti", "Ti", "Ti", "Ti", "Ti", "Ti", "Ti", "Ti", "Ti", "Ti", "Ti", "Ti"], "positions_angstrom": [[-10.401, 14.561, 5.5], [-6.241, 10.401, 5.5], [-10.401, 10.401, 5.5], [-2.081, 6.24, 5.5], [-6.241, 6.24, 5.5], [2.08, 2.08, 5.5], [-2.081, 2.08, 5.5], [-12.481, 12.481, 5.611], [-8.321, 8.321, 5.611], [-8.321, 12.481, 5.611], [-4.16, 4.16, 5.611], [-4.16, 8.321, 5.611], [-0.0, 0.0, 5.611], [-0.0, 4.16, 5.611], [-10.401, 12.481, 7.549], [-6.241, 8.321, 7.549], [-10.401, 8.321, 7.549], [-2.08, 4.16, 7.549], [-2.08, 8.321, 7.549], [-14.561, 12.481, 7.549], [2.08, 4.16, 7.549], [-12.481, 14.561, 7.549], [-8.321, 10.401, 7.549], [-12.481, 10.401, 7.549], [-4.16, 6.24, 7.549], [-4.16, 10.401, 7.549], [-0.0, 2.08, 7.549], [0.0, 6.24, 7.549], [-10.401, 14.561, 7.549], [-6.241, 10.401, 7.549], [-10.401, 10.401, 7.549], [-2.08, 6.24, 7.549], [-6.241, 6.24, 7.549], [2.08, 2.08, 7.549], [-2.08, 2.08, 7.549], [-10.41, 14.598, 9.665], [-6.305, 10.461, 9.644], [-10.332, 10.337, 9.645], [-2.081, 6.192, 9.612], [-6.211, 6.234, 9.662], [2.034, 2.076, 9.611], [-2.072, 2.097, 9.629], [-12.469, 12.528, 9.6], [-8.301, 8.331, 9.629], [-8.312, 12.505, 9.626], [-4.181, 4.145, 9.621], [-4.121, 8.333, 9.597], [-0.022, -0.013, 9.62], [-0.007, 4.162, 9.628], [-10.248, 12.532, 11.612], [-6.024, 8.32, 11.549], [-10.69, 8.299, 11.858], [-2.048, 4.131, 11.75], [-2.17, 8.285, 11.596], [-14.756, 12.506, 11.679], [2.081, 4.147, 11.659], [-12.52, 14.5, 11.599], [-8.334, 10.096, 11.882], [-12.478, 10.613, 11.548], [-4.152, 6.042, 11.674], [-4.117, 10.556, 11.616], [-0.043, 2.097, 11.732], [-0.021, 6.278, 11.668], [-10.302, 14.575, 12.233], [-6.207, 10.384, 11.742], [-10.416, 10.437, 11.748], [-2.081, 6.22, 11.706], [-6.238, 6.345, 12.278], [-14.589, 14.572, 11.704], [-2.126, 2.045, 11.745], [-14.462, 14.744, 13.8], [-12.464, 16.914, 14.042], [-14.903, 18.403, 13.849], [-18.564, 18.815, 13.808], [-12.82, 20.445, 14.07], [-16.362, 20.848, 14.045], [-19.15, 21.717, 14.032], [-22.289, 22.467, 13.818], [-24.688, 23.286, 14.422], [-17.174, 23.896, 13.973], [-19.903, 24.458, 13.912], [-22.489, 25.199, 14.402], [-25.509, 25.876, 13.932], [-28.165, 26.599, 14.035], [-23.274, 27.683, 13.808], [-26.024, 28.581, 13.975], [-12.864, 15.445, 16.332], [-10.749, 17.536, 16.296], [-13.516, 18.484, 16.287], [-16.587, 19.069, 16.211], [-15.54, 16.389, 16.275], [-14.472, 21.198, 16.26], [-17.353, 22.048, 16.297], [-20.236, 22.811, 16.29], [-22.975, 23.586, 16.485], [-19.416, 19.915, 16.304], [-22.283, 20.738, 16.315], [-20.89, 25.651, 16.464], [-23.891, 26.403, 16.353], [-26.66, 27.204, 16.339], [-25.991, 24.37, 16.376], [-24.568, 29.24, 16.342], [-14.539, 15.094, 18.69], [-12.458, 17.174, 18.69], [-15.319, 17.954, 18.69], [-18.179, 18.734, 18.69], [-13.239, 20.034, 18.69], [-16.099, 20.814, 18.69], [-18.959, 21.594, 18.69], [-21.819, 22.374, 18.69], [-24.68, 23.154, 18.69], [-16.879, 23.674, 18.69], [-19.739, 24.454, 18.69], [-22.599, 25.235, 18.69], [-25.46, 26.015, 18.69], [-28.32, 26.795, 18.69], [-23.38, 28.095, 18.69], [-26.24, 28.875, 18.69], [-12.892, 15.527, 21.003], [-10.812, 17.607, 21.003], [-13.672, 18.387, 21.003], [-16.532, 19.167, 21.003], [-15.752, 16.307, 21.003], [-14.452, 21.248, 21.003], [-17.312, 22.028, 21.003], [-20.172, 22.808, 21.003], [-23.033, 23.588, 21.003], [-19.392, 19.947, 21.003], [-22.253, 20.727, 21.003], [-20.953, 25.668, 21.003], [-23.813, 26.448, 21.003], [-26.673, 27.228, 21.003], [-25.893, 24.368, 21.003], [-24.593, 29.308, 21.003]]}, "structure_relaxed_by_DFT": {"cell_angstrom": [[4.16, 4.16, 0.0], [-16.642, 12.481, 0.0], [0.0, 0.0, 26.503]], "elements": ["Ti", "Ti", "Ti", "Ti", "Ti", "Ti", "Ti", "Al", "Al", "Al", "Al", "Al", "Al", "Al", "Ti", "Ti", "Ti", "Ti", "Ti", "Ti", "Ti", "Ti", "Ti", "Ti", "Ti", "Ti", "Ti", "Ti", "C", "C", "C", "C", "C", "C", "C", "Ti", "Ti", "Ti", "Ti", "Ti", "Ti", "Ti", "Al", "Al", "Al", "Al", "Al", "Al", "Al", "Ti", "Ti", "Ti", "Ti", "Ti", "Ti", "Ti", "Ti", "Ti", "Ti", "Ti", "Ti", "Ti", "Ti", "C", "C", "C", "C", "C", "C", "C", "Ti", "Ti", "Ti", "Ti", "Ti", "Ti", "Ti", "Ti", "Ti", "Ti", "Ti", "Ti", "Ti", "Ti", "Ti", "Ti", "Ti", "Ti", "Ti", "Ti", "Ti", "Ti", "Ti", "Ti", "Ti", "Ti", "Ti", "Ti", "Ti", "Ti", "Ti", "Ti", "Ti", "Ti", "Ti", "Ti", "Ti", "Ti", "Ti", "Ti", "Ti", "Ti", "Ti", "Ti", "Ti", "Ti", "Ti", "Ti", "Ti", "Ti", "Ti", "Ti", "Ti", "Ti", "Ti", "Ti", "Ti", "Ti", "Ti", "Ti", "Ti", "Ti", "Ti", "Ti"], "positions_angstrom": [[-10.401, 14.561, 5.5], [-6.241, 10.401, 5.5], [-10.401, 10.401, 5.5], [-2.081, 6.24, 5.5], [-6.241, 6.24, 5.5], [2.08, 2.08, 5.5], [-2.081, 2.08, 5.5], [-12.481, 12.481, 5.611], [-8.321, 8.321, 5.611], [-8.321, 12.481, 5.611], [-4.16, 4.16, 5.611], [-4.16, 8.321, 5.611], [-0.0, 0.0, 5.611], [-0.0, 4.16, 5.611], [-10.401, 12.481, 7.549], [-6.241, 8.321, 7.549], [-10.401, 8.321, 7.549], [-2.08, 4.16, 7.549], [-2.08, 8.321, 7.549], [-14.561, 12.481, 7.549], [2.08, 4.16, 7.549], [-12.481, 14.561, 7.549], [-8.321, 10.401, 7.549], [-12.481, 10.401, 7.549], [-4.16, 6.24, 7.549], [-4.16, 10.401, 7.549], [0.0, 2.08, 7.549], [0.0, 6.24, 7.549], [-10.401, 14.561, 7.549], [-6.241, 10.401, 7.549], [-10.401, 10.401, 7.549], [-2.08, 6.24, 7.549], [-6.241, 6.24, 7.549], [2.08, 2.08, 7.549], [-2.08, 2.08, 7.549], [-10.429, 14.62, 9.674], [-6.311, 10.455, 9.627], [-10.341, 10.317, 9.628], [-2.08, 6.202, 9.598], [-6.202, 6.222, 9.671], [2.037, 2.083, 9.594], [-2.086, 2.084, 9.611], [-12.474, 12.525, 9.583], [-8.29, 8.321, 9.584], [-8.32, 12.509, 9.584], [-4.167, 4.14, 9.602], [-4.124, 8.326, 9.568], [-0.025, 0.004, 9.61], [-0.016, 4.152, 9.612], [-10.195, 12.503, 11.602], [-5.999, 8.309, 11.544], [-10.746, 8.295, 11.842], [-2.035, 4.131, 11.724], [-2.209, 8.303, 11.588], [-14.75, 12.498, 11.652], [2.06, 4.154, 11.641], [-12.496, 14.504, 11.592], [-8.342, 10.049, 11.834], [-12.485, 10.618, 11.539], [-4.152, 5.998, 11.662], [-4.137, 10.611, 11.609], [-0.037, 2.078, 11.72], [-0.017, 6.311, 11.654], [-10.318, 14.555, 12.162], [-6.216, 10.385, 11.738], [-10.418, 10.425, 11.736], [-2.077, 6.222, 11.69], [-6.248, 6.324, 12.191], [-14.585, 14.579, 11.678], [-2.123, 2.051, 11.721], [-14.468, 14.744, 13.773], [-12.469, 16.954, 14.032], [-14.911, 18.356, 13.833], [-18.538, 18.775, 13.797], [-12.823, 20.401, 14.028], [-16.378, 20.858, 14.006], [-19.163, 21.724, 14.006], [-22.258, 22.454, 13.818], [-24.72, 23.245, 14.334], [-17.157, 23.875, 13.944], [-19.9, 24.466, 13.88], [-22.494, 25.161, 14.353], [-25.486, 25.856, 13.899], [-28.165, 26.546, 14.014], [-23.29, 27.664, 13.796], [-26.045, 28.586, 13.978], [-12.837, 15.403, 16.272], [-10.726, 17.517, 16.228], [-13.514, 18.456, 16.217], [-16.587, 19.029, 16.145], [-15.503, 16.345, 16.215], [-14.477, 21.182, 16.181], [-17.351, 22.028, 16.248], [-20.252, 22.796, 16.226], [-23.012, 23.519, 16.42], [-19.415, 19.888, 16.223], [-22.276, 20.69, 16.26], [-20.867, 25.616, 16.389], [-23.853, 26.388, 16.302], [-26.644, 27.157, 16.301], [-25.955, 24.338, 16.329], [-24.544, 29.194, 16.263], [-14.543, 15.072, 18.601], [-12.463, 17.152, 18.601], [-15.323, 17.932, 18.601], [-18.183, 18.712, 18.601], [-13.243, 20.012, 18.601], [-16.103, 20.792, 18.601], [-18.963, 21.572, 18.601], [-21.824, 22.352, 18.601], [-24.684, 23.132, 18.601], [-16.883, 23.652, 18.601], [-19.744, 24.432, 18.601], [-22.604, 25.212, 18.601], [-25.464, 25.992, 18.601], [-28.324, 26.773, 18.601], [-23.384, 28.073, 18.601], [-26.244, 28.853, 18.601], [-12.896, 15.505, 20.914], [-10.816, 17.585, 20.914], [-13.676, 18.365, 20.914], [-16.536, 19.145, 20.914], [-15.756, 16.285, 20.914], [-14.456, 21.225, 20.914], [-17.316, 22.006, 20.914], [-20.177, 22.786, 20.914], [-23.037, 23.566, 20.914], [-19.397, 19.925, 20.914], [-22.257, 20.705, 20.914], [-20.957, 25.646, 20.914], [-23.817, 26.426, 20.914], [-26.677, 27.206, 20.914], [-25.897, 24.346, 20.914], [-24.597, 29.286, 20.914]]}, "notes_on_the_results": {"warnings": ["The ceramic's top, from which the height is taken, is at its highest C, and 0.33 Å above the bare face's. Of the atoms in its outer 1 Å, 2 of 7 C have risen by 0.30 to 0.33 Å, 7 of 14 Ti have risen by 0.10 to 0.29 Å and 5 of 7 C have sunk by 0.12 to 0.18 Å. The rest have kept their heights within 0.1 Å."]}, "run_times": ["search of a film's placings with PET-MAD (134 atoms): 89 s on 16 vCPUs (AMD EPYC).", "r²SCAN+rVV10 relaxation of a slab, 5 runs (64 to 134 atoms): 46 to 947 s each on 16 vCPUs (AMD EPYC)."]}